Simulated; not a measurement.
{"formula": "Sc2Pd5Au5", "space_group": "C2/m", "property": "Bader charges", "method": {"name": "r²SCAN, with Bader's analysis of the density", "program": "our DFT code", "known_error": "In our tests on over 100 crystals, our DFT code's and VASP's mean charges of an element differed by 0.01 e in the median, and by about 0.3 e at most, in perchlorates, where our DFT code's match a calculation with all the electrons."}, "notes": ["Sites are numbered by element in the order of the structure's list, and are given only where an element's atoms differ by 0.05 e or more.", "A Bader charge is not an oxidation state: in a salt it's usually smaller, and in an alloy it also counts how the atoms share the space.", "Our own script averages the atoms' charges, and gives any maximum of the density on a bond between two like atoms of a non-metal or metalloid to those atoms.", "Electrons between the atoms, as in an electride, count as an atom's unless the density has a maximum there.", "The values leave out spin–orbit coupling."], "values": {"mean_charges_e": {"Sc": 1.71, "Pd": -0.3, "Au": -0.38}, "charges_of_unlike_sites_e": {"Pd1": -0.33, "Pd2": -0.25, "Pd3": -0.33, "Au1": -0.41, "Au2": -0.39, "Au3": -0.36}, "mean_basin_volumes_Å3": {"Sc": 9.9, "Pd": 16.9, "Au": 18.9}}, "structure": {"cell": {"a": 12.283, "b": 3.95, "c": 9.12, "beta": 116.3}, "sites": [["Sc", "4i", 0.4174, 0, 0.7444], ["Pd", "2a", 0, 0, 0], ["Pd", "4i", 0.0773, 0, 0.7478], ["Pd", "4i", 0.165, 0, 0.4992], ["Au", "2d", 0, 0.5, 0.5], ["Au", "4i", 0.2475, 0, 0.2535], ["Au", "4i", 0.336, 0, 0.003]], "relaxed_in": "r²SCAN", "starting_structure": "a calculated one from the Alexandria database"}, "ground_state": {"method": "r²SCAN", "program": "our DFT code", "energy_above_hull_meV_per_atom": 12, "magnetic_order": "none"}, "run_times": {"this_property": ["Our DFT code, r²SCAN single point with Bader charges (12 atoms, 480 k-points): 25 s on 16 vCPUs (AMD EPYC)."]}}